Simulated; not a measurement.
{"formula": "NaIrCdH6", "space_group": "F-43m", "property": "relaxed structure and formation energy", "method": {"name": "r²SCAN", "program": "dft", "known_error": "On compounds other than oxides and halides in our tests, it missed measured formation enthalpies by 0.06 eV per atom and volumes by 1.6% on average. Its competing phases and elements may have used any of our builds. Put on one zero, their energies agreed within 0.13 meV per atom in nine of ten, but about one magnetic run in fifty ended in another state."}, "notes": ["A learned potential took the relaxation's first steps, and DFT finished it. No distortion of lower symmetry was looked for, except any that an order of spins or orbitals brings, so the crystal may be unstable against one.", "The values with spin–orbit coupling rest on a further run, with no atom moved. All the others leave it out.", "The hull is built from a list of measured and predicted phases of these elements, in the same method. Most of those were relaxed by a learned potential and then loosely by DFT, which in a few left the potential's cell as it was.", "In our tests the cohesive energies of 22 transition metals missed by 0.4 eV per atom on average, and a compound carries its elements' errors in proportion.", "The formation energy leaves out zero-point energy, which matters with so much hydrogen.", "The formation energy is relative to bcc Na, fcc Ir, hcp Cd and H₂ molecules.", "Our list of phases has no other structure of this formula, so none was compared.", "The gap in r²SCAN is typically 20 to 30% too narrow, by our tests."], "values": {"formation_energy_eV_per_atom": -0.267, "energy_above_hull_meV_per_atom": 0, "cohesive_energy_eV_per_atom": 2.85, "band_gap_eV": 3.96, "gap_is_direct": false, "least_direct_gap_eV": 4.2, "density_g_per_cm3": 6.61, "volume_Å3_per_atom": 9.32, "magnetic_order": "none", "formation_energy_with_spin_orbit_eV_per_atom": -0.265, "band_gap_with_spin_orbit_eV": 3.91, "least_direct_gap_with_spin_orbit_eV": 3.97, "dimensions_of_bonding": 3, "is_polar": false, "nearest_neighbours_Å": {"Ir–H": 1.66, "Cd–H": 2.46, "Na–H": 2.46}, "neighbours": {"Na": "12 H at 2.46 Å [NaH₁₂ cuboctahedron]", "Ir": "6 H at 1.66 Å, 4 Cd at 3.01 Å and 4 Na at 3.01 Å [IrH₆ octahedron]", "Cd": "12 H at 2.46 Å and 4 Ir at 3.01 Å [CdH₁₂ cuboctahedron]", "H": "1 Ir at 1.66 Å, 2 Na at 2.46 Å and 2 Cd at 2.46 Å"}, "shortest_distances_of_other_pairs_Å": {"Na–Cd": 3.47}, "lowest_mixture_of_other_formulas": [{"formula": "Na2IrH7", "space_group": "Cmcm", "share_of_atoms": 0.556, "formation_energy_eV_per_atom": -0.366, "structure_is_from": "our own calculations"}, {"formula": "Ir2Cd3H12", "space_group": "P1", "share_of_atoms": 0.394, "formation_energy_eV_per_atom": -0.099, "structure_is_by_analogy": true}, {"formula": "Ir8Cd41", "space_group": "R-3", "share_of_atoms": 0.05, "formation_energy_eV_per_atom": -0.106, "structure_is_from": "the Materials Project"}, {"formula": "Ir", "share_of_atoms": 0.001}], "energy_above_that_mixture_meV_per_atom": -19}, "structure": {"cell": {"a": 6.949}, "sites": [["Na", "4a", 0, 0, 0], ["Ir", "4c", 0.25, 0.25, 0.25], ["Cd", "4b", 0.5, 0.5, 0.5], ["H", "24g", 0.0112, 0.25, 0.25]], "relaxed_in": "r²SCAN", "before_relaxation": {"source": "a calculated one, made by putting other elements into a structure from the Materials Project or the Crystallography Open Database and relaxing it with the learned potential PET-OMat", "space_group": "F-43m", "cell": {"a": 7.008}, "sites": [["Na", "4a", 0, 0, 0], ["Ir", "4c", 0.25, 0.25, 0.25], ["Cd", "4b", 0.5, 0.5, 0.5], ["H", "24g", 0.0113, 0.25, 0.25]]}}, "notes_on_the_results": {"notes": ["Through its 12 H, Na shares faces with 4 Ir and 6 Cd, and corners with 12 Na. Through its 6 H, Ir shares faces with 4 Na and 4 Cd. Through its 12 H, Cd shares faces with 6 Na and 4 Ir, and corners with 12 Cd.", "The relaxed crystal is itself among the listed phases, one from OQMD.", "No moments survive from a start with parallel spins.", "The band gap is indirect, from a point near k = (0.33, 0.33, 0) to X. The least direct gap lies at a point near k = (0.81, 0, 0). Here k is in the reciprocal axes of the conventional cell."]}, "run_times": {"relaxation_and_ground_state": ["The learned potential PET-MAD, first guess at the structure, which DFT may not use (9 atoms): 17 s on 4 vCPUs (Intel Xeon).", "r²SCAN single point, 3 runs (9 atoms): from 2 s (4×4×4 k-mesh) to 4 s (5×5×5 k-mesh, spin-polarised) on 4 vCPUs (AMD EPYC), summing to 9 s.", "r²SCAN relaxation (9 atoms, 5×5×5 k-mesh, 6 steps): 7 s on 4 vCPUs (AMD EPYC).", "r²SCAN single point with band energies, 2 runs (9 atoms, 5×5×5 k-mesh): 6 s (bands at 48 k-points) and 6 s (bands at 35 k-points) on 4 vCPUs (AMD EPYC).", "r²SCAN+SOC single point with band energies (9 atoms, 4×4×4 k-mesh, bands at 12 k-points): 4 s on 4 vCPUs (AMD EPYC).", "Together these used 3.3 vCPU-minutes."]}}